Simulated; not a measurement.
{"formula": "Ba2Sr5Ca", "space_group": "Pbam", "property": "magnetic moments under pressure", "method": {"name": "r²SCAN, from cells of slightly less and more volume with the shape and atoms relaxed, at 0 K", "program": "dft", "known_error": "In our tests of r²SCAN on three strongly magnetic metals, the net moment's fall with pressure was within 12% of the measured one in two of them, but three times too small in YFe₂, and in 29 crystals whose d ln m/d ln V was 1 or more, another meta-GGA found no magnetic order in half, and typically differed by a factor of two in the rest."}, "caution": "Some of these results are doubtful; see the notes after them.", "structure": {"cell": {"a": 9.584, "b": 19.454, "c": 4.905}, "sites": [["Ba", "4g", 0.244, 0.3784, 0], ["Sr", "2b", 0, 0, 0.5], ["Sr", "4g", 0.2582, 0.1213, 0], ["Sr", "4h", -0.0014, 0.7526, 0.5], ["Ca", "2d", 0, 0.5, 0.5]], "relaxed_in": "r²SCAN", "starting_structure": "a calculated one from the Alexandria database"}, "values": {"log_moment_slope_with_log_volume": null, "hydrostatic_bulk_modulus_GPa": null}, "ground_state": {"method": "r²SCAN", "program": "dft", "energy_above_hull_meV_per_atom": 6, "magnetic_order": "ferromagnetic", "kind_of_order_is_decided_in_this_method": false}, "notes_on_the_results": {"notes": ["Those differ slightly, which adds to the error of any difference between the runs, and can by itself fail a check.", "Under pressure the cell has a strain that costs next to nothing, so no slope is given.", "Its elastic constants didn't settle whether the structure is mechanically stable, and these results are for it with its symmetry kept.", "The remaining notes are on the crystal's structure and ground state.", "The crystal's relaxation moved far from the starting structure.", "The magnetic order is undecided, since a rougher run with opposed spins, which are slight within the atomic spheres, ended near or below parallel spins and wasn't followed up. DFT often gives a metal weak moments that the real one lacks, so this one's may not be real."]}, "run_times": {"this_property": ["r²SCAN relaxation in a fixed cell, 2 runs (16 atoms, 96 k-points, spin-polarised): 14 min (3 steps) and 19 min (5 steps) on 16 vCPUs (AMD EPYC).", "r²SCAN relaxation in a fixed cell, 2 runs (16 atoms, 96 k-points, spin-polarised, 4 steps): 4.2 to 4.4 min each on 16 vCPUs (AMD EPYC).", "Together these used 11 vCPU-hours."]}}